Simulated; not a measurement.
{"formula": "ScSbSe3", "space_group": "P2_1/m", "property": "refractive index and optical absorption", "method": {"name": "r²SCAN+rVV10 by independent particles, moved to HSE06's gap, without excitons, local fields, phonons or spin–orbit coupling", "program": "dft", "known_error": "In our tests on 54 crystals with direct gaps over 1.2 eV, it missed the refractive index measured below the gap by 3% on average, while Abbe numbers were about a quarter too high, and absorption near the edge was often only half the measured."}, "notes": ["Local fields would lower the index and the absorption most for light polarised perpendicular to its layers. In our tests on four layered semiconductors, that index less the one within the layers was 0.2 to 0.6 too high, so a large birefringence may be half the real one, and a small one many times too small or of the wrong sign. If p, d or f levels of Sb form a band edge, spin–orbit coupling mixes them, which can brighten a weak or forbidden transition, though not one that parity forbids, and can shrink the spread between polarisations.", "The onsets share the error of HSE06's gap. In our tests on 150 semiconductors to which it gave 1 to 4 eV, HSE06 missed the measured gap by 0.3 eV on average, and was up to about 1 eV too narrow in ionic ones.", "Coordinates of k are in the reciprocal axes of the conventional cell.", "The remaining notes are on the crystal's structure and ground state.", "Without spin–orbit coupling, a narrow gap in r²SCAN+rVV10 of a compound of Sb, Te, Hg or Tl can be too wide as well as too narrow."], "caution": "Some of these results are doubtful; see the notes after them.", "values": {"refractive_index_at_long_wavelengths": 3.16, "electronic_permittivity": 9.96, "refractive_index_at_589_nm": 3.72, "refractive_index_at_589_nm_by_polarisation": {"nearly perpendicular to the ab plane": 3.36, "at 3° from a": 3.83, "along b": 3.95}, "birefringence_at_long_wavelengths": 0.345, "birefringence_at_589_nm": 0.593, "abbe_number": null, "onset_of_direct_absorption_at_1_per_μm_eV": 1.73, "onset_above_band_gap_eV": 0.6, "onset_of_direct_absorption_at_10_per_μm_eV": 2.34, "direct_absorption_at_589_nm_per_μm": 3.3, "efficiency_of_an_ideal_solar_cell_0.5_μm_thick_by_direct_absorption_percent": 17.3}, "structure": {"cell": {"a": 7.007, "b": 3.888, "c": 9.657, "beta": 89.94}, "sites": [["Sc", "2e", 0.0688, 0.25, 0.326], ["Sb", "2e", 0.4195, 0.25, 0.7017], ["Se", "2e", 0.0876, 0.25, 0.8323], ["Se", "2e", 0.397, 0.25, 0.1587], ["Se", "2e", 0.7772, 0.25, 0.5095]], "relaxed_in": "r²SCAN+rVV10", "starting_structure": "a calculated one from the Alexandria database"}, "ground_state": {"method": "r²SCAN+rVV10", "program": "dft", "energy_above_hull_meV_per_atom": 27, "magnetic_order": "none"}, "notes_on_the_results": {"notes": ["Every transition is moved up by 0.43 eV, which makes the least direct gap 1.48 eV, as in HSE06. The band gap in HSE06 is 1.13 eV, and without phonons nothing is absorbed between the two.", "The transition across r²SCAN+rVV10's least direct gap, at the zone-boundary point k = (0.5, 0, 0), is forbidden or nearly so: its Kane energy 2|p|²/m is under 0.01 eV. The first transition at that point whose mean Kane energy is 1 eV or more lies 0.49 eV higher.", "Some polarisation reaches 1 per μm at 1.63 eV, and at 2.23 eV all of them do, a spread of 0.60 eV. The first polarisation lies at 28° from a and the last at 38° from a, 67° apart.", "Up to 8 eV, the mean ε₂, smoothed, has a peak of 16 at 4.4 eV.", "Light of 589 nm lies above the direct gap, so the index there is the real part of a complex one, which we haven't tested and which can change fast with the wavelength. The mean index rises by 0.3786 from 656 to 486 nm, for an Abbe number of 7.2, which doesn't count, since the crystal absorbs at or near those wavelengths.", "Sunlight (AM1.5G) offers 43.4 mA/cm² above the band gap of 1.13 eV, of which a film 500 nm thick on a mirror, with no reflection at its front, absorbs 22.9 by direct transitions. With only the radiative loss of a perfect absorber with that gap, a film's efficiency would be 17.3%. With so indirect a gap a real film also absorbs with a phonon's help, as silicon does, and could be far more efficient."]}, "run_times": {"this_property": ["HSE06 single point with band energies (10 atoms, 72 k-points, bands at 2 k-points): 36 s on 16 vCPUs (AMD EPYC).", "r²SCAN+rVV10 single point with independent-particle optics, 2 runs (10 atoms, 120 k-points): 38 s (1 k-point for the optics, 26 empty bands) and 20 min (58 empty bands) on 4 vCPUs (AMD EPYC).", "Together these used 90 vCPU-minutes."]}}